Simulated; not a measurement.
{"formula": "Mg4AuBi", "space_group": "P4/mmm", "property": "band gap", "method": {"name": "HSE06, without phonons or spin–orbit coupling, but for the values that name the coupling", "program": "dft", "known_error": "In our tests HSE06 closed several narrow gaps, of up to 0.3 eV, and an optical one of 0.75 eV. A zero can also be false where the real crystal has a lower symmetry."}, "values": {"band_gap_eV": 0.0, "band_gap_with_spin_orbit_eV": 0.0}, "structure": {"cell": {"a": 4.575, "c": 7.017}, "sites": [["Mg", "4i", 0, 0.5, 0.2207], ["Au", "1a", 0, 0, 0], ["Bi", "1d", 0.5, 0.5, 0.5]], "relaxed_in": "r²SCAN", "starting_structure": "a calculated one from the Alexandria database"}, "ground_state": {"method": "r²SCAN", "program": "dft", "energy_above_hull_meV_per_atom": 19, "band_gap_eV": 0.0, "band_gap_with_spin_orbit_eV": 0.0, "magnetic_order": "none"}, "notes_on_the_results": {"notes": ["When HSE06 is made self-consistent with spin–orbit coupling, there is still no gap."]}, "run_times": {"this_property": ["HSE06 single point with band energies (6 atoms, 108 k-points, bands at 7 k-points): 19 s on 16 vCPUs (Intel Xeon).", "r²SCAN+SOC single point with band energies (6 atoms, 245 k-points, with a search for the band edges over many further k-points): 5 s on 16 vCPUs (AMD EPYC).", "HSE06+SOC single point with band energies (6 atoms, 108 k-points, bands at 4 k-points): 62 s on 16 vCPUs (AMD EPYC).", "Together these used 23 vCPU-minutes."]}}